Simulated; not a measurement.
{"formula": "ScGa2", "space_group": "Imma", "property": "surface energy and work function", "of": {"face": "(0 1 1)", "termination": "Ga, with ScGa at 0.96 Å beneath it as cut"}, "method": {"name": "r²SCAN on a slab", "program": "dft", "known_error": "In our r²SCAN tests, work functions were 0.2 eV too low on average and up to 0.7 (37 faces of 16 crystals), and five elements' mean surface energies within 21% of measurement; compounds' are untested."}, "notes": ["The surface stress is rough: in our test on one face of a metal, it went from 0.8 to 1.9 N/m with the mesh and the thickness.", "The cut breaks 28.6 Sc–Ga (2.99 to 3.43 Å), 14.3 Ga–Ga (2.57 to 2.69 Å) and 4.8 Sc–Sc (3.43 Å) bonds per nm², for the two new faces together.", "The slab is bare and stoichiometric. A learned potential (PET-OMat) chose its cut and starting positions, from which r²SCAN relaxed it. A reconstruction may have been missed, and no other thickness was tried."], "caution": "The crystal's structure or ground state is in some doubt; see the notes after the results.", "values": {"surface_energy_J_per_m2": 1.16, "work_function_eV": 4.49, "tensile_surface_stress_averaged_over_directions_N_per_m": 0.9, "outer_atoms_move_out_from_slab_middle_A": {"Ga": -0.21}}, "structure": {"cell": {"a": 4.086, "b": 6.6, "c": 7.868}, "sites": [["Sc", "4e", 0, 0.25, 0.0596], ["Ga", "8h", 0, 0.0466, 0.6588]], "relaxed_in": "r²SCAN", "starting_structure": "a measured one from the Crystallography Open Database", "slab": {"atoms": 18, "thickness_A": 15.2, "surface_cell": {"a": 4.09, "b": 5.53, "gamma": 68.3}}}, "ground_state": {"method": "r²SCAN", "program": "dft", "energy_above_hull_meV_per_atom": 0, "magnetic_order": "none"}, "notes_on_the_results": {"notes": ["Another cut of this face gives 1.24 J/m².", "The remaining notes are on the crystal's structure and ground state.", "Learned potentials relaxed some other structures of this formula and put them higher, and DFT didn't calculate them, so one may still be lower."]}, "run_times": {"this_property": ["The learned potential PET-OMat, first guess at the structure, which DFT may not use (6 atoms): 6 s on 4 vCPUs (Intel Xeon).", "The learned potential PET-OMat, screening and relaxations of candidate slabs, 3 runs (at most 112 atoms): from 29 s (1 face) to 2.2 min (12 faces) on 16 vCPUs (AMD EPYC), summing to 3.2 min.", "r²SCAN relaxation in a fixed cell, 5 runs (cell with vacuum): from 18 s (18 atoms, 81 k-points, 4 steps) to 39 s (30 atoms, 36 k-points, 5 steps) on 16 vCPUs (AMD EPYC), summing to 2.2 min.", "r²SCAN single point, 8 runs: from 19 s (6 atoms, 2,430 k-points) to 34 s (18 atoms, 196 k-points, cell with vacuum) on 16 vCPUs (AMD EPYC), summing to 3.7 min.", "Together these used 2.5 vCPU-hours.", "These runs were for 5 cuts of its faces together."]}}